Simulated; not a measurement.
{"formula": "Rh2FeSn", "space_group": "Fm-3m", "property": "magnetocrystalline anisotropy and orbital moments", "method": {"name": "r²SCAN with spin–orbit coupling, in the projected form, by second variation, summed by tetrahedra", "program": "dft", "known_error": "On 20 ferromagnetic metals in our tests, given their measured structures and orders, it had the measured easy direction for 16 and the anisotropy constant within a factor of two for 10, but another order can reverse its sign. r²SCAN has no unique form for spins that can tilt. On 60 random magnets with small cells, in the DFT code but with smearing, older PAW data and coarser k-meshes, the spin–orbit part in its multicollinear form, which we trust less, differed from the projected form's by a median of 21%, and had the other sign for 6. In the projected form, second variation came within 10% of self-consistent runs for 56 of the 58 of those that had both."}, "notes": ["In the calculated order, spins are opposed in half of the Fe–Fe pairs at 4.39 Å and in all at 6.22 Å. The real crystal's pattern can be another.", "The anisotropy is for 0 K, and includes the dipolar energy. We haven't tested the orbital moments against measurements.", "The remaining notes are on the crystal's structure and ground state.", "r²SCAN puts the magnetic metals Cr, Fe and Co too low in energy beside many of their compounds, so one that has been made can seem unstable, most of all where that element is among its competing phases.", "r²SCAN can give a metal moments that are too large, or that the real one lacks, and can choose the wrong order."], "caution": "The crystal's structure or ground state is in some doubt; see the notes after the results.", "values": {"anisotropy_constant_MJ_per_m3": 2.0, "anisotropy_energy_meV_per_magnetic_atom": 0.75, "easy_axis": "[1 1 −1]", "direction_is_clear_of_the_k_point_error": true, "orbital_moments_μB": {"spins along [1 1 −1]": {"Rh": 0.033, "Fe": 0.057}, "spins along [1 −1 0]": {"Rh": 0.025, "Fe": 0.048}}}, "structure": {"cell": {"a": 6.215}, "sites": [["Rh", "8c", 0.25, 0.25, 0.25], ["Fe", "4a", 0, 0, 0], ["Sn", "4b", 0.5, 0.5, 0.5]], "relaxed_in": "r²SCAN", "starting_structure": "a calculated one from the Materials Project"}, "ground_state": {"method": "r²SCAN", "program": "dft", "energy_above_hull_meV_per_atom": 53, "magnetic_order": "antiferromagnetic"}, "notes_on_the_results": {"notes": ["Spin–orbit coupling is added to the collinear state by second variation. In r²SCAN the spin moments within atomic spheres are Rh ±0.32, Fe ±3.36 μB. The magnetic atoms are taken to be those of Fe.", "The easy axis is [1 1 −1]. Spins at right angles to it, along [1 −1 0], cost 0.75 meV per magnetic atom more, so K = 2.00 MJ/m³, to within about 0.25 from the k-points and how they are summed. The order has less symmetry than the crystal, and this is for the domain whose spins are reversed by the shortest step along [110] and kept by that along [011].", "In meV per magnetic atom, the energy along [1 −1 0] less that along [1 1 −1] is made of +0.66 from spin–orbit coupling in second variation with smearing, +0.19 from removing the smearing and −0.09 from the dipolar fields between the atoms (without a sample's shape). Half the change in each element's spin–orbit energy is Rh +0.22, Fe +0.17, Sn +0.20. That splits what two elements cause together equally between them, and would add up to the first part if second order were exact.", "Orbital moments are means over a site's atoms, projected on orthogonalised (Löwdin) atomic orbitals, in second variation, and positive where parallel to the atom's spin.", "The dipolar part is summed over the spin density of the run without spin–orbit coupling. It leaves out each atom's field on itself, taking an atom to be all the points that lie nearest to it.", "In its projected form, r²SCAN sees the spin density only along the direction that is being tested, so a tilt of the spins away from that direction has no exchange field.", "The finest k-mesh has 10,584 points. The directions' energies are summed on it by tetrahedra, which have no smearing but converge more slowly with the k-mesh. The density, the spin and orbital moments and the elements' shares have a Gaussian smearing of 0.1 eV. The PAW data and the cutoff, of 561 eV, are the defaults of the DFT code.", "The remaining notes are on the crystal's structure and ground state.", "The crystal lies 53 meV per atom above another structure of this formula, one from the Materials Project in space group I4/mmm.", "In its magnetic order, a distortion strains the crystal by up to 1.0% and shifts atoms by up to 0.04 Å, which is averaged out in the structure that is given."]}, "run_times": {"this_property": ["r²SCAN single point (8 atoms, 392 k-points, spin-polarised): 41 s on 4 vCPUs (Intel Xeon).", "NumPy and SciPy, dipolar sum over the spin density: 8 s on 4 vCPUs (Intel Xeon).", "r²SCAN single point with force-theorem magnetic anisotropy, continued from the converged state, 3 runs (8 atoms, 392 k-points, spin-polarised): from 3.0 min to 22 min (10,584-point k-mesh for the non-self-consistent bands) on 4 vCPUs (Intel Xeon), summing to 35 min.", "Together these used 2.4 vCPU-hours."]}}